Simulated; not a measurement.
{"formula": "Sr3HgPtO6", "space_group": "R-3c", "property": "refractive index and optical absorption", "method": {"name": "r²SCAN by independent particles, moved to HSE06's gap, without excitons, local fields, phonons or spin–orbit coupling", "program": "dft", "known_error": "In our tests on 54 crystals with direct gaps over 1.2 eV, it missed the refractive index measured below the gap by 3% on average, while Abbe numbers were about a quarter too high, and absorption near the edge was often only half the measured."}, "notes": ["If p, d or f levels of Hg and Pt form a band edge, spin–orbit coupling mixes them, which can brighten a weak or forbidden transition, though not one that parity forbids, and can shrink the spread between polarisations.", "The onsets share the error of HSE06's gap. We have no test on such crystals, and in our tests on nine compounds of Pd, Pt or Ir without moments, none an oxide, fluoride or chloride, HSE06 missed the measured gap by 0.3 eV on average, either way.", "The remaining notes are on the crystal's structure and ground state.", "In our tests on compounds of Rh, Ir, Pd, Pt or Au with oxygen or a halogen, the gap in r²SCAN was typically 30 to 50% narrower than HSE06's, which may itself be too wide."], "caution": "Some of these results are doubtful; see the notes after them.", "structure": {"cell": {"a": 9.581, "c": 12.023}, "sites": [["Sr", "18e", 0.3621, 0, 0.25], ["Hg", "6a", 0, 0, 0.25], ["Pt", "6b", 0, 0, 0], ["O", "36f", 0.0217, 0.1799, 0.3984]], "relaxed_in": "r²SCAN", "starting_structure": "a guess, made by putting other elements into another crystal's structure, and relaxing or resizing it with learned potentials"}, "values": {"refractive_index_at_long_wavelengths": 2.19, "electronic_permittivity": 4.78, "refractive_index_at_589_nm": 2.27, "refractive_index_at_589_nm_by_polarisation": {"across c": 2.19, "along c": 2.44}, "birefringence_at_long_wavelengths": 0.204, "birefringence_at_589_nm": 0.255, "abbe_number": null, "onset_of_direct_absorption_at_1_per_μm_eV": 3.41, "onset_above_band_gap_eV": 0.91, "onset_of_direct_absorption_at_10_per_μm_eV": 3.96, "direct_absorption_at_589_nm_per_μm": 0, "efficiency_of_an_ideal_solar_cell_0.5_μm_thick_by_direct_absorption_percent": 2.7}, "ground_state": {"method": "r²SCAN", "program": "dft", "energy_above_hull_meV_per_atom": 0, "magnetic_order": "none"}, "notes_on_the_results": {"notes": ["Every transition is moved up by 1.04 eV, which makes the least direct gap 2.72 eV, as in HSE06. The band gap in HSE06 is 2.49 eV, and without phonons nothing is absorbed between the two.", "The transition across r²SCAN's least direct gap, at Γ, is forbidden or nearly so: its Kane energy 2|p|²/m is under 0.01 eV. The first transition at that point whose mean Kane energy is 1 eV or more lies 1.04 eV higher.", "Direct absorption that is under 1 per μm, but can still matter in a thick piece, begins at the least direct gap of 2.72 eV.", "Some polarisation reaches 1 per μm at 3.11 eV, and at 3.42 eV all of them do, a spread of 0.31 eV. By axis, it is first reached at 3.42 eV across c and 3.11 eV along c.", "Up to 10 eV, the mean ε₂, smoothed by 0.1 eV, has peaks of 5.1 at 4.3 eV, 5.4 at 6.0 eV, 9.0 at 7.3 eV and 3.3 at 9.1 eV.", "The mean index rises by 0.0767 from 656 to 486 nm, for an Abbe number of 16.6, which doesn't count, since the crystal absorbs at or near those wavelengths.", "Sunlight (AM1.5G) offers 6.3 mA/cm² above the band gap of 2.49 eV, of which a film 500 nm thick on a mirror, with no reflection at its front, absorbs 1.4 by direct transitions. With only the radiative loss of a perfect absorber with that gap, a film's efficiency would be 2.7%.", "Spin–orbit coupling, which is left out, narrows the least direct gap by 0.20 eV, and may move the onsets by as much."]}, "run_times": {"this_property": ["HSE06 single point with band energies (22 atoms, 54 k-points, bands at 2 k-points): 68 s on 16 vCPUs (Intel Xeon).", "r²SCAN single point with independent-particle optics (22 atoms, 54 k-points, 212 bands, k·p interpolation between the k-points): 2.3 min on 4 vCPUs (Intel Xeon).", "r²SCAN single point with independent-particle optics (22 atoms, 54 k-points, 1 k-point for the optics, 72 empty bands): 39 s on 4 vCPUs (Intel Xeon).", "Together these used 30 vCPU-minutes."]}}